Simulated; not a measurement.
{"material": "amorphous SiO₂/largely crystalline HfO₂ with an oxide layer of 75% Ti and 25% W", "family": "dipole layers between amorphous silica and largely crystalline hafnia", "design": {"dopant": "W", "codopant": "Ti", "share": 75}, "added_cations_1e14_per_cm2": {"Ti": 5.44, "W": 1.81}, "method": "Learned potentials made this structure. NEP89 quenched the two films, and PET-MAD relaxed them, and then, with every mass set to 25 u, melted the middle of the stack at 5000 K, held it at 3200 K for 4.5 ps, cooled it to 1400 K in 9 ps and then to 100 K, and relaxed it. r²SCAN at 500 eV (PAW, Γ point, dipole correction) then relaxed it for up to 12 steps, towards 0.12 eV/Å. Atoms tagged 0 stayed where the potentials put them, and those tagged 2 moved as one body. The undoped stacks' and crystalline oxides' values were calculated beforehand in the DFT code, with the same PAW files. A threshold shift is the vacuum step of a blank, which is the same stack with a layer of HfO₂, less this stack's.", "check_against_measurements": "This method missed its check: for six elements, differences between mean shifts were 0.32 V off, where 0.25 was allowed and predicting no change gives 0.44. That supports a large change's direction, and not its size. The other quantities are unchecked. Measured with Ti alone, in other stacks: about +0.25 V for 1 nm of its oxide (Maeng et al., Applied Physics Letters 96, 082905, 2010). No measured shift was compared for W.", "limits": "There is no silicon channel, gate metal or fixed charge, and the layer was put at the interface by hand. The potentials have no explicit long-range electrostatics. PET-MAD's energies favour large dipoles more than r²SCAN's do, so it probably exaggerates differences between layers. The slab's free faces can set its gap. The melt's height is fixed by an assumed volume for each oxide, which the added thickness mostly repeats.", "note": "This is one small glass. Its step scatters from glass to glass by 0.6 to 1.2 V, depending on the layer, so only the mean of many is a prediction. A state's shares are as the DFT code divides it among the atoms, and another division would give other shares.", "zero_of_the_shifts": "The blank only adds HfO₂ to HfO₂, which should shift nothing, yet its vacuum step lies 0.26 ± 0.05 V from that of the stack with no layer, for an unknown cause. So the zero of these shifts is unsure by about that much, and those from the blank were mostly more negative than the measured ones. This layer's mean shift is negative from the blank and positive from the stack with no layer, so the calculation doesn't show which way it moves a threshold.", "threshold_shift_of_all_cells_V": {"mean": -0.244, "standard_error": 0.078, "cells": 125, "mean_from_the_stack_with_no_layer": 0.011}, "r2SCAN": {"vacuum_step_hafnia_less_silica_eV": -0.735, "slab_gap_eV": 2.515, "highest_filled_state_shares": {"O": 0.93, "Si": 0.0, "Hf": 0.06, "Ti": 0.0, "W": 0.0}, "lowest_empty_state_shares": {"O": 0.27, "Si": 0.0, "Hf": 0.01, "Ti": 0.59, "W": 0.12}, "threshold_shift_V": -0.654, "largest_force_left_eV_per_angstrom": 0.054, "dopants": {"Ti": {"effective_coordination_number": 4.26, "oxygen_bond_angstrom": 1.851, "share_of_its_oxygens_on_Si": 0.26, "share_of_its_oxygens_on_Hf": 0.48}, "W": {"effective_coordination_number": 4.9, "oxygen_bond_angstrom": 1.86, "share_of_its_oxygens_on_Si": 0.0, "share_of_its_oxygens_on_Hf": 0.55}}, "Si_O_Si_bridges": 44, "oxygens_on_one_Si": 8, "O_O_bonds": 0}, "structure_from_the_learned_potentials": {"cell_angstrom": [10.5, 10.5, 29.0], "elements": "O O O Si O O Si Si O O O O O O Si O O Si Si O O O Si O O Si Si Si Si O O O Si Si O O O O O O O O O Si O Si O O O O O O Si Si Si O Si O Si O Si O O Si O Si Si O O O O O O O Hf O O O Hf O O O Hf O O O O Hf Hf Hf O Hf Hf Hf O Hf Hf O Hf O Hf Hf O O O Hf Hf O O O O O Hf O O O Hf O O O Hf Hf O Hf O Hf Hf O O O O O O O O O Hf O O O O O O O O Ti Ti O O O O O Ti O O O O O O Ti W O O O Ti Ti W O O O", "tags": "00101011101100111000011000001111010101111000110011001100011111110000110021212221121112122211212111211121221221111212221222212111111222112222121211111111111111111111111111", "positions_angstrom": [[1.993, 1.491, 8.701], [4.124, 2.274, 7.304], [1.895, 8.566, 12.13], [9.264, 4.665, 5.78], [8.562, 8.588, 9.587], [5.684, 2.677, 5.273], [4.608, 9.859, 9.388], [3.622, 4.712, 10.637], [8.296, 0.487, 10.247], [8.797, 4.752, 7.334], [6.083, 9.403, 9.909], [0.676, 5.726, 9.439], [2.145, 7.383, 7.764], [10.11, 0.345, 8.456], [5.953, 6.033, 9.377], [6.764, 6.822, 10.611], [3.344, 3.478, 9.636], [0.971, 0.713, 7.693], [4.201, 2.12, 5.698], [4.209, 0.537, 5.336], [8.827, 8.846, 5.789], [4.346, 1.848, 12.747], [8.765, 10.126, 8.983], [0.707, 1.694, 6.411], [6.186, 9.282, 5.769], [2.077, 8.446, 6.531], [9.853, 7.606, 6.099], [4.667, 9.713, 6.157], [3.656, 0.749, 11.793], [5.343, 5.51, 13.941], [4.583, 4.262, 11.831], [6.59, 4.66, 8.859], [0.854, 7.152, 8.729], [8.988, 3.262, 11.297], [7.365, 2.613, 7.403], [4.397, 5.823, 9.728], [4.688, 10.034, 7.745], [3.634, 8.676, 10.039], [0.039, 6.816, 11.753], [0.762, 8.367, 9.81], [7.808, 6.914, 13.525], [10.065, 7.369, 7.725], [2.804, 2.816, 5.125], [7.881, 3.848, 8.321], [4.172, 0.721, 10.212], [8.787, 0.231, 11.762], [1.689, 9.894, 7.136], [1.978, 3.761, 7.402], [10.35, 4.147, 11.457], [6.322, 7.274, 8.338], [3.549, 8.567, 5.856], [7.71, 10.076, 7.793], [4.49, 6.896, 13.884], [0.673, 5.461, 11.048], [2.926, 2.761, 8.271], [8.186, 3.61, 5.106], [1.425, 3.113, 6.017], [4.041, 7.158, 12.333], [7.005, 8.116, 9.602], [7.654, 9.156, 15.339], [3.446, 8.501, 11.665], [9.28, 1.783, 12.061], [5.43, 8.168, 14.234], [0.48, 8.366, 11.402], [9.304, 6.249, 5.363], [7.235, 2.443, 5.781], [7.643, 9.903, 6.182], [7.726, 0.898, 5.49], [8.632, 3.286, 9.686], [2.248, 5.231, 11.357], [0.268, 4.088, 5.446], [0.856, 7.983, 5.548], [8.458, 4.907, 23.841], [9.62, 8.551, 20.073], [1.914, 3.154, 23.465], [8.42, 4.411, 15.26], [8.456, 1.408, 23.837], [0.442, 10.155, 22.08], [9.828, 8.404, 22.366], [4.329, 1.34, 20.237], [7.054, 8.622, 20.029], [0.44, 3.156, 22.078], [7.317, 4.994, 13.759], [1.521, 6.299, 18.617], [10.399, 3.02, 16.847], [3.165, 10.162, 21.882], [4.441, 8.37, 20.162], [1.914, 10.155, 23.467], [1.914, 6.654, 23.461], [7.165, 6.655, 23.469], [2.31, 10.415, 14.626], [3.224, 2.97, 19.785], [4.58, 8.407, 22.363], [2.991, 10.118, 19.814], [3.208, 8.407, 23.833], [8.14, 10.425, 19.632], [7.984, 6.703, 19.684], [8.213, 1.44, 15.695], [7.161, 3.154, 23.466], [3.994, 9.789, 18.015], [7.828, 3.361, 19.956], [0.397, 8.13, 18.585], [0.766, 1.406, 23.893], [6.546, 2.965, 17.021], [3.209, 4.904, 23.831], [9.828, 1.405, 22.366], [2.608, 10.171, 16.625], [6.017, 8.409, 23.894], [5.69, 3.154, 22.075], [9.774, 8.879, 17.02], [6.893, 5.038, 20.109], [2.046, 0.898, 12.053], [5.811, 8.563, 18.448], [3.167, 6.657, 21.877], [6.726, 6.918, 18.142], [5.693, 6.657, 22.079], [4.576, 1.404, 22.366], [0.767, 4.908, 23.891], [1.518, 4.958, 16.444], [8.416, 10.156, 21.882], [7.164, 10.155, 23.465], [9.826, 4.906, 22.366], [8.459, 8.405, 23.839], [3.2, 6.727, 19.751], [0.768, 8.402, 23.892], [10.499, 4.808, 18.31], [0.481, 1.58, 18.628], [8.651, 3.771, 18.178], [4.035, 3.146, 17.812], [7.048, 1.531, 19.817], [1.916, 8.371, 19.988], [8.415, 6.655, 21.883], [0.443, 6.655, 22.072], [6.016, 4.905, 23.89], [4.6, 0.975, 16.122], [1.351, 3.48, 19.025], [4.579, 4.905, 22.361], [6.014, 1.405, 23.892], [3.162, 3.151, 21.878], [3.207, 1.407, 23.841], [3.911, 4.868, 20.201], [8.412, 3.159, 21.881], [7.188, 9.886, 17.798], [5.695, 10.156, 22.073], [1.051, 2.413, 14.304], [4.529, 3.472, 13.491], [1.546, 3.125, 15.885], [10.122, 10.453, 14.895], [1.319, 10.158, 18.281], [7.662, 9.991, 12.644], [5.97, 3.188, 14.535], [1.904, 1.324, 20.02], [8.422, 3.062, 16.44], [1.834, 8.219, 16.711], [3.969, 6.836, 17.828], [9.28, 0.669, 17.89], [4.153, 9.79, 12.333], [9.505, 6.581, 18.266], [1.989, 1.624, 16.89], [1.093, 0.689, 13.659], [4.919, 2.67, 16.328], [9.618, 4.831, 20.219], [9.672, 1.44, 20.205], [3.513, 3.431, 15.138], [7.126, 8.556, 13.745], [2.599, 6.57, 16.65], [8.872, 10.209, 16.22], [10.113, 9.695, 11.893], [3.304, 6.722, 14.954], [7.838, 4.0, 12.161]]}, "structure_after_r2SCAN": {"cell_angstrom": [10.5, 10.5, 29.0], "elements": "O O O Si O O Si Si O O O O O O Si O O Si Si O O O Si O O Si Si Si Si O O O Si Si O O O O O O O O O Si O Si O O O O O O Si Si Si O Si O Si O Si O O Si O Si Si O O O O O O O Hf O O O Hf O O O Hf O O O O Hf Hf Hf O Hf Hf Hf O Hf Hf O Hf O Hf Hf O O O Hf Hf O O O O O Hf O O O Hf O O O Hf Hf O Hf O Hf Hf O O O O O O O O O Hf O O O O O O O O Ti Ti O O O O O Ti O O O O O O Ti W O O O Ti Ti W O O O", "tags": "00101011101100111000011000001111010101111000110011001100011111110000110021212221121112122211212111211121221221111212221222212111111222112222121211111111111111111111111111", "positions_angstrom": [[1.993, 1.491, 8.701], [4.124, 2.274, 7.304], [2.052, 8.708, 12.13], [9.264, 4.665, 5.78], [8.616, 8.606, 9.577], [5.684, 2.677, 5.273], [4.713, 9.944, 9.374], [3.727, 4.808, 10.519], [8.327, 0.532, 10.245], [8.797, 4.752, 7.334], [6.159, 9.404, 9.886], [0.71, 5.732, 9.433], [2.145, 7.383, 7.764], [10.11, 0.345, 8.456], [6.007, 6.064, 9.307], [6.809, 6.817, 10.563], [3.377, 3.517, 9.615], [0.971, 0.713, 7.693], [4.201, 2.12, 5.698], [4.209, 0.537, 5.336], [8.827, 8.846, 5.789], [4.899, 2.037, 12.61], [8.764, 10.148, 8.99], [0.707, 1.694, 6.411], [6.186, 9.282, 5.769], [2.077, 8.446, 6.531], [9.853, 7.606, 6.099], [4.667, 9.713, 6.157], [4.008, 0.98, 11.744], [5.987, 5.799, 13.598], [4.794, 4.473, 11.665], [6.603, 4.646, 8.874], [0.854, 7.152, 8.729], [9.205, 3.358, 11.185], [7.365, 2.613, 7.403], [4.424, 5.906, 9.54], [4.688, 10.034, 7.745], [3.683, 8.85, 10.043], [0.242, 6.875, 11.783], [0.856, 8.366, 9.797], [8.413, 7.252, 13.4], [10.065, 7.369, 7.725], [2.804, 2.816, 5.125], [7.881, 3.848, 8.321], [4.422, 0.872, 10.138], [9.008, 0.367, 11.703], [1.689, 9.894, 7.136], [1.978, 3.761, 7.402], [10.586, 4.186, 11.417], [6.434, 7.288, 8.28], [3.549, 8.567, 5.856], [7.71, 10.076, 7.793], [5.092, 7.154, 13.704], [0.845, 5.539, 11.042], [2.926, 2.761, 8.271], [8.186, 3.61, 5.106], [1.425, 3.113, 6.017], [4.346, 7.408, 12.286], [7.072, 8.118, 9.574], [8.443, 9.462, 15.382], [3.606, 8.703, 11.675], [9.517, 1.909, 11.91], [6.007, 8.436, 14.108], [0.643, 8.435, 11.397], [9.304, 6.249, 5.363], [7.235, 2.443, 5.781], [7.643, 9.903, 6.182], [7.726, 0.898, 5.49], [8.763, 3.332, 9.608], [2.429, 5.39, 11.297], [0.268, 4.088, 5.446], [0.856, 7.983, 5.548], [9.592, 5.515, 23.693], [10.712, 9.144, 19.946], [3.048, 3.762, 23.317], [9.205, 4.768, 15.012], [9.59, 2.016, 23.689], [1.577, 10.764, 21.932], [10.963, 9.013, 22.219], [5.403, 1.956, 20.06], [8.137, 9.22, 19.871], [1.575, 3.765, 21.93], [7.952, 5.32, 13.595], [2.578, 6.843, 18.502], [11.299, 3.516, 16.844], [4.3, 10.77, 21.734], [5.54, 8.937, 20.029], [3.049, 10.763, 23.32], [3.049, 7.262, 23.313], [8.3, 7.263, 23.321], [3.013, 10.932, 14.599], [4.259, 3.567, 19.631], [5.715, 9.015, 22.216], [4.075, 10.713, 19.678], [4.343, 9.015, 23.686], [9.216, 11.043, 19.545], [9.064, 7.299, 19.559], [9.174, 1.892, 15.724], [8.296, 3.763, 23.318], [5.049, 10.317, 17.885], [8.897, 4.0, 19.832], [1.468, 8.711, 18.459], [1.9, 2.014, 23.746], [7.431, 3.424, 16.811], [4.343, 5.513, 23.684], [10.963, 2.013, 22.218], [3.62, 10.716, 16.506], [7.152, 9.017, 23.746], [6.825, 3.762, 21.928], [10.81, 9.404, 16.829], [7.961, 5.659, 20.063], [2.429, 1.263, 12.03], [6.844, 9.105, 18.333], [4.302, 7.265, 21.73], [7.779, 7.478, 18.027], [6.827, 7.265, 21.931], [5.71, 2.013, 22.218], [1.902, 5.516, 23.743], [2.373, 5.454, 16.383], [9.551, 10.764, 21.735], [8.298, 10.764, 23.318], [10.961, 5.514, 22.218], [9.593, 9.013, 23.691], [4.272, 7.306, 19.624], [1.902, 9.011, 23.744], [11.503, 5.352, 18.158], [1.521, 2.111, 18.49], [9.514, 4.516, 17.979], [4.932, 3.749, 17.585], [8.137, 2.15, 19.663], [3.004, 8.948, 19.846], [9.55, 7.264, 21.735], [1.577, 7.263, 21.924], [7.151, 5.513, 23.743], [5.483, 1.434, 15.97], [2.37, 4.046, 18.899], [5.714, 5.513, 22.214], [7.149, 2.013, 23.744], [4.296, 3.759, 21.731], [4.342, 2.015, 23.694], [4.983, 5.454, 20.037], [9.547, 3.767, 21.734], [8.221, 10.469, 17.643], [6.829, 10.764, 21.925], [1.676, 2.954, 14.278], [5.185, 3.695, 13.26], [2.394, 3.647, 15.771], [10.738, 10.831, 14.622], [2.386, 10.702, 18.162], [7.922, 10.313, 12.741], [6.702, 3.56, 14.349], [2.974, 1.897, 19.872], [9.335, 3.587, 16.341], [2.893, 8.746, 16.601], [5.006, 7.417, 17.696], [10.346, 1.101, 17.817], [4.35, 9.99, 12.3], [10.581, 7.177, 18.146], [2.927, 2.164, 16.755], [1.682, 1.175, 13.752], [5.806, 3.144, 16.131], [10.67, 5.398, 20.068], [10.744, 2.042, 20.077], [4.29, 3.784, 14.921], [7.741, 8.852, 13.837], [3.552, 7.061, 16.632], [9.664, 10.616, 16.2], [10.202, 9.721, 11.732], [4.063, 6.903, 14.897], [8.096, 4.196, 12.01]]}, "run_times": ["melt and quench of 2 cells with the learned potential PET-MAD, 64 runs (170 atoms): 3,708 to 6,446 s each on 4 vCPUs (AMD EPYC).", "r²SCAN relaxation, 128 runs (170 atoms): 111 to 1,023 s each on 16 vCPUs (AMD EPYC, Intel Xeon).", "HSE06 single point, 4 runs (170 atoms): 633 to 946 s each on 16 vCPUs (AMD EPYC, Intel Xeon)."]}